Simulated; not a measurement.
{"material": "amorphous Sb₁₈Ge₁₇Te₆₅", "family": "infrared chalcogenide glasses", "design": {"base": "Te", "second": "Ge", "second_percent": 17, "third": "Sb", "third_percent": 18, "fourth": null, "fourth_percent": 0}, "nominal_atomic_percent": {"Ge": 17.0, "Sb": 18.0, "Te": 65.0}, "method": "One cell of this glass, which learned potentials quenched from the melt and DFT then relaxed. One cell's values scatter about the glass's. The melts were cooled under a load, which was chosen to bring six trial glasses near their measured densities. So fast a quench leaves more disorder than a real glass has, and the composition may really crystallise or unmix. VASP then calculated the cells in r²SCAN+rVV10 at one k-point, without spin. A cell counts as relaxed if no force is over 0.15 eV/Å. A learned potential proposes how the ions follow a strain or a field, and directions in which it slides are pinned. That can leave one cell's modulus a fifth too high. The moduli are Voigt's averages, an upper bound. Neighbours are counted within 0.4 Å of the sum of their covalent radii but not across four-membered rings, and their means are over the atoms. The mean bond length averages each kind of bond's median. The formation energy is from the elements' crystals and molecules, whose runs had their own cutoff and k-meshes, with no correction. The electrons' responses are plain r²SCAN's. The spectrum is of independent electrons on a finer mesh, with the empty bands raised by HSE06's shift. Tauc's line is fitted where α is 100,000 to 400,000 per cm. The index is at 1550 nm, from that spectrum alone. The index leaves out the defects' absorption, below the Tauc gap or under 0.25 eV in r²SCAN. A nearly gapless cell's index can be a fifth from the others'.", "check_against_measurements": {"summary": "Against measurements on chalcogenide films and glasses, this method's mean error, and its root-mean-square error in a change, were: density 3% low and 4% (32 cases, and 1 with no value); Young's modulus 14% low and 20% (32 cases); index 7% high and 11% (18 cases); dielectric constant κ 4% high and 24% (8 cases, and 2 with no value); Tauc gap 22% low and 29% (27 cases). Over amorphous materials of all sorts, they were 1% high and 2% for 50 bond lengths, and 1% high and 13% for 53 coordination numbers. Between like materials the Tauc gap did no better than predicting no change. There were too few cases to judge dielectric constant κ. No formation energy or thermal conductivity was compared.", "properties": {"density": {"bar": "met", "least_change_taken_as_resolved": "10%"}, "Young's modulus": {"bar": "missed, with an error in a change of 20%, against a bar of 13% and 44% for predicting no change", "least_change_taken_as_resolved": "22%"}, "refractive index": {"bar": "missed, with an error in a change of 11%, against a bar of 3.5% and 22% for predicting no change", "least_change_taken_as_resolved": "13%"}, "mean bond length": {"bar": "missed, with an error in a change of 2.7% among films, against a bar of 2% and 22% for predicting no change", "least_change_taken_as_resolved": "4%"}, "mean coordination number": {"bar": "missed, with an error in a change of 13% (15% among films), against a bar of 10% and 69% for predicting no change", "least_change_taken_as_resolved": "17%"}}, "failed": {"Tauc gap, between like materials": "an error in a change of 29%, against a bar of 9% and 24% for predicting no change"}}, "atoms_in_the_cell": {"Ge": 17, "Sb": 18, "Te": 65}, "density_g_per_cm3": 5.567, "youngs_modulus_gpa": 21.282, "mean_coordination": 2.68, "mean_bond_length_angstrom": 2.789, "formation_energy_ev_per_atom": 0.045, "bulk_modulus_gpa": 17.757, "shear_modulus_gpa": 8.184, "failures": [], "structure_from_the_learned_potential": {"cubic_cell_side_angstrom": 14.967, "positions_angstrom": {"Ge": [[14.4, 0.166, 4.352], [14.322, 6.898, 9.511], [8.533, 2.279, 12.609], [9.85, 10.955, 4.672], [8.686, 11.838, 1.778], [6.305, 8.364, 13.289], [4.181, 5.471, 5.2], [0.139, 12.414, 12.213], [1.384, 0.359, 14.301], [4.321, 4.282, 8.046], [0.473, 11.07, 10.012], [7.189, 2.952, 10.533], [14.215, 2.64, 5.05], [13.65, 13.69, 7.661], [11.306, 11.763, 13.249], [5.123, 7.922, 8.196], [9.864, 5.554, 14.214]], "Sb": [[0.866, 3.071, 8.372], [3.692, 13.722, 1.681], [3.84, 13.328, 11.002], [7.781, 11.983, 7.431], [2.038, 4.613, 11.792], [6.92, 0.098, 9.826], [11.233, 9.31, 1.045], [7.2, 13.304, 13.418], [1.11, 3.943, 1.29], [6.58, 8.669, 4.726], [5.921, 5.251, 1.547], [1.811, 12.151, 5.742], [11.367, 5.844, 4.307], [5.373, 4.649, 13.663], [9.312, 2.439, 1.723], [11.078, 1.233, 7.799], [8.316, 4.507, 7.235], [3.39, 1.327, 4.872]], "Te": [[7.491, 12.01, 4.511], [6.622, 12.175, 10.554], [5.155, 0.251, 12.858], [3.999, 8.954, 10.316], [10.847, 3.272, 13.382], [11.642, 14.252, 13.878], [6.85, 5.829, 4.67], [12.795, 8.364, 3.645], [2.94, 11.107, 8.929], [7.45, 8.858, 7.429], [6.16, 2.551, 7.196], [14.709, 5.78, 14.557], [12.888, 5.241, 10.917], [11.291, 12.008, 2.774], [4.433, 14.779, 8.479], [1.631, 3.731, 5.459], [1.622, 0.855, 2.742], [6.034, 5.788, 9.412], [0.766, 8.127, 0.614], [2.819, 2.85, 14.201], [4.188, 13.227, 4.441], [9.137, 10.67, 14.288], [0.522, 7.675, 3.294], [3.355, 5.971, 2.513], [1.643, 5.788, 8.943], [12.706, 14.745, 9.819], [1.759, 11.617, 1.15], [7.927, 14.26, 1.148], [1.174, 14.864, 11.587], [14.895, 8.786, 11.181], [8.466, 14.818, 7.449], [11.495, 7.466, 13.698], [9.3, 14.788, 11.982], [0.061, 12.015, 3.627], [7.757, 6.057, 12.653], [3.575, 7.997, 6.073], [7.155, 2.307, 14.855], [3.908, 7.033, 13.136], [14.053, 11.11, 7.719], [13.795, 13.414, 0.646], [10.788, 6.947, 7.382], [7.543, 2.146, 3.916], [9.635, 3.391, 9.568], [9.376, 8.524, 3.834], [12.928, 0.816, 1.964], [13.164, 3.511, 7.302], [10.391, 7.226, 10.135], [2.455, 11.343, 13.137], [4.966, 2.037, 2.595], [10.069, 3.074, 5.434], [11.976, 14.283, 5.744], [4.16, 9.382, 1.448], [13.533, 7.525, 7.116], [13.283, 10.41, 14.319], [13.175, 4.045, 3.083], [3.561, 2.735, 10.281], [9.117, 9.654, 10.644], [1.049, 14.71, 6.935], [10.432, 11.03, 7.198], [14.603, 3.021, 11.187], [5.694, 11.678, 0.901], [9.404, 5.384, 1.837], [11.078, 11.605, 10.644], [14.243, 2.146, 14.704], [6.653, 8.014, 1.042]]}}, "structure_relaxed_by_dft": {"cubic_cell_side_angstrom": 15.177, "positions_angstrom": {"Ge": [[14.615, 0.174, 4.317], [14.581, 7.076, 9.462], [8.837, 2.352, 13.1], [10.021, 11.044, 4.624], [8.787, 12.016, 1.811], [6.476, 8.245, 13.294], [4.395, 5.431, 5.172], [0.042, 12.567, 12.169], [1.172, 14.96, 14.7], [4.389, 4.322, 8.357], [0.538, 11.3, 9.909], [7.521, 3.609, 11.347], [14.401, 2.676, 4.955], [13.737, 14.08, 7.692], [11.424, 11.997, 13.277], [5.278, 8.003, 8.28], [10.222, 5.52, 14.605]], "Sb": [[0.871, 3.275, 8.294], [3.728, 13.586, 1.886], [3.658, 13.599, 11.434], [8.003, 12.033, 7.483], [1.996, 4.759, 11.798], [6.726, 0.11, 9.803], [11.436, 9.463, 0.856], [7.229, 13.54, 13.509], [1.146, 3.995, 1.103], [6.685, 8.671, 4.779], [5.989, 5.322, 1.592], [2.328, 12.897, 6.346], [11.472, 5.821, 4.061], [5.296, 4.65, 13.989], [9.317, 1.709, 1.978], [11.05, 1.271, 7.95], [8.375, 4.613, 7.554], [3.355, 1.584, 4.907]], "Te": [[7.604, 12.04, 4.616], [6.501, 12.513, 10.784], [5.058, 0.159, 13.307], [4.061, 9.01, 10.347], [11.212, 3.268, 13.723], [11.721, 14.474, 14.062], [7.098, 5.842, 4.763], [12.87, 8.331, 3.494], [3.086, 11.198, 8.976], [7.592, 8.928, 7.469], [6.29, 2.603, 7.512], [14.784, 5.736, 14.614], [13.074, 5.422, 10.831], [11.422, 12.233, 2.744], [4.274, 15.085, 8.514], [1.564, 3.942, 5.336], [1.658, 0.787, 2.806], [6.15, 5.921, 9.603], [0.652, 8.081, 0.413], [2.856, 3.007, 14.212], [4.492, 13.655, 4.688], [9.303, 10.914, 14.497], [0.389, 7.725, 3.113], [3.503, 6.186, 2.602], [1.719, 5.973, 8.914], [12.872, 14.939, 9.943], [1.925, 11.396, 2.101], [7.895, 14.457, 1.241], [1.035, 15.138, 11.959], [15.057, 9.027, 11.093], [8.494, 14.931, 7.568], [11.678, 7.522, 13.878], [9.37, 15.088, 12.204], [0.629, 11.501, 4.593], [8.092, 5.887, 12.974], [3.814, 7.965, 6.089], [7.365, 2.466, 0.078], [4.049, 7.075, 13.28], [14.251, 11.5, 7.644], [14.021, 13.562, 0.528], [11.001, 7.001, 7.534], [7.582, 2.224, 4.167], [9.725, 3.525, 9.875], [9.527, 8.637, 3.759], [13.142, 0.844, 1.789], [13.366, 3.539, 7.246], [10.628, 7.547, 10.212], [2.331, 11.696, 13.281], [5.019, 2.276, 2.712], [10.1, 3.059, 5.684], [12.005, 14.749, 5.82], [4.409, 9.271, 1.758], [13.657, 7.764, 7.119], [13.436, 10.607, 14.257], [13.304, 3.999, 2.927], [3.597, 2.811, 10.5], [9.196, 9.908, 10.597], [0.819, 0.166, 6.879], [10.657, 11.15, 7.138], [14.776, 3.185, 11.111], [5.666, 11.672, 0.795], [9.509, 5.306, 1.971], [11.076, 11.969, 10.673], [14.636, 2.07, 14.905], [6.845, 8.045, 0.864]]}}, "run_times": ["melt and quench on a learned NEP in LAMMPS, and an anneal on PET-MAD-S 1.6, 6 runs (100 atoms): 651 to 1,171 s each on 4 vCPUs (AMD EPYC, Intel Xeon).", "r²SCAN+rVV10 relaxation in VASP, 6 runs (100 atoms): 673 to 1,777 s each on 16 vCPUs (AMD EPYC, Intel Xeon).", "r²SCAN response to a field in VASP, with no result, 3 runs: 61 to 184 s each on 16 vCPUs (AMD EPYC, Intel Xeon).", "r²SCAN+rVV10 elastic constants in VASP, 6 runs (100 atoms): 927 to 1,381 s each on 16 vCPUs (AMD EPYC, Intel Xeon).", "HSE06 levels in VASP, 4 runs (100 atoms): 194 to 304 s each on 16 vCPUs (AMD EPYC, Intel Xeon).", "r²SCAN optical spectrum in VASP, 4 runs (100 atoms): 474 to 1,110 s each on 16 vCPUs (AMD EPYC, Intel Xeon).", "r²SCAN response to a field in VASP (100 atoms): 4,838 s on 16 vCPUs (AMD EPYC).", "r²SCAN+rVV10 force constants in VASP (100 atoms): 1,827 s on 16 vCPUs (Intel Xeon)."]}